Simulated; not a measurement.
{"formula": "MnAlCr2Se6", "space_group": "R3", "property": "electric field gradients and quadrupole couplings", "method": {"name": "r²SCAN", "program": "dft", "known_error": "In our tests on 74 crystals, none a known magnet or with a U, 83 quadrupole couplings lay typically 10% from the measured ones, but small ones can be far off, and in four salts with nearly degenerate d orbitals Fe's Mössbauer splittings were mostly 1.6 to 3 times too large."}, "notes": ["The gradients are for atoms at rest. Vzz is the tensor's principal value of largest size. A coupling is the size of eQVzz/h, for the isotope's tabulated quadrupole moment Q (Stone, IAEA, INDC(NDS)-0833, 2021). A site's number counts its element's sites in the structure's order.", "The gradients are those of the magnetic state, whose order, uneven filling of the orbitals or slight distortion can give a site a gradient or an asymmetry that the structure's symmetry forbids. Where it makes a site's atoms differ, the largest is given. An NQR line leaves out the hyperfine field of that order, which would split it.", "The remaining notes are on the crystal's structure and ground state.", "Without a U, r²SCAN can turn an insulating sulfide or selenide with moments into a metal, as r²SCAN did GaV₄S₈ in our tests, though most such metals had no gap in HSE06 either.", "r²SCAN can give a metal moments that are too large, or that the real one lacks, and can choose the wrong order."], "caution": "The crystal's structure or ground state is in some doubt; see the notes after the results.", "values": {"sites": {"Mn": {"Vzz_1e21_V_per_m2": 0.0}, "Al": {"Vzz_1e21_V_per_m2": 0.47, "asymmetry": 0.0, "Vzz_axis": "along c", "isotope": "27Al", "quadrupole_coupling_size_MHz": 1.66, "highest_NQR_line_MHz": 0.499}, "Cr1": {"Vzz_1e21_V_per_m2": 0.06, "asymmetry": 0.0, "isotope": "53Cr", "quadrupole_coupling_size_MHz": 0.202, "highest_NQR_line_MHz": 0.101}, "Cr2": {"Vzz_1e21_V_per_m2": 0.06, "asymmetry": 0.0, "isotope": "53Cr", "quadrupole_coupling_size_MHz": 0.227, "highest_NQR_line_MHz": 0.113}, "Se1": {"Vzz_1e21_V_per_m2": -9.45, "asymmetry": 0.17}, "Se2": {"Vzz_1e21_V_per_m2": -9.71, "asymmetry": 0.21}}}, "structure": {"cell": {"a": 6.416, "c": 17.237}, "sites": [["Mn", "3a", 0, 0, 0], ["Al", "3a", 0, 0, 0.4972], ["Cr", "3a", 0, 0, 0.1917], ["Cr", "3a", 0, 0, 0.6899], ["Se", "9b", 0.0267, 0.669, 0.2615], ["Se", "9b", 0.0229, 0.3536, 0.7635]], "relaxed_in": "r²SCAN", "starting_structure": "a calculated one from the Alexandria database"}, "ground_state": {"method": "r²SCAN", "program": "dft", "energy_above_hull_meV_per_atom": 93, "magnetic_order": "ferromagnetic"}, "notes_on_the_results": {"notes": ["By Löwdin's projections, Al's p orbital along the axis of Vzz holds 0.58 electrons, and the two across it 0.59 each on average. These counts move charge from anions to cations, so they compare only between sites with like neighbours, and to about 0.03 electron. In our tests an imbalance of under 0.2 electron followed the gradient poorly.", "At Mn, Vzz is under 0.005 in size, and is counted as zero.", "At Cr1, Cr2, Se1 and Se2, a coarser mesh of k-points may change the gradient by up to a quarter, or by 0.04 × 10²¹ V/m² where it is small.", "The remaining notes are on the crystal's structure and ground state.", "The Mn ions lie on a symmetry axis and, by a rough count from the net moment, may have their d level partly filled, and no run started from a Jahn–Teller distortion that alternates from ion to ion. So r²SCAN could have missed a gap that needs such a distortion, or an order of the orbitals or charges."]}, "run_times": {"this_property": ["r²SCAN single point with electric field gradients, 2 runs (10 atoms, spin-polarised): 95 s (10×10×10 k-mesh) and 3.0 min (13×13×13 k-mesh) on 16 vCPUs (AMD EPYC).", "r²SCAN single point (10 atoms, 448 k-points, spin-polarised): 42 s on 16 vCPUs (AMD EPYC).", "Together these used 85 vCPU-minutes."]}}